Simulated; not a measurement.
{"material": "amorphous Si₆₈Ca₁₆P₁₆ oxide", "family": "silicate glasses and oxynitrides", "design": {"base": "Si", "second": "P", "second_percent": 16, "third": "Ca", "third_percent": 16, "fourth": null, "fourth_percent": 0, "nitrogen": 0}, "nominal_atomic_percent": {"Ca": 5.48, "O": 65.75, "P": 5.48, "Si": 23.29}, "method": "The learned potential PET-MAD-S 1.6 cooled 6 melts of about 100 atoms (starting temperature 3900 to 4400 K) at 86 to 97 K/ps, with its pressure corrected to DFT's, to 45% of their starting temperature, and then to 300 K in a few ps. r²SCAN+rVV10 then relaxed each glass's atoms and volume at 0 K. Springs kept the hot anions from pairing. So fast a quench leaves more disorder than a real glass has, and the composition may really crystallise or unmix. VASP then calculated the cells in r²SCAN+rVV10 at one k-point, without spin. A cell counts as relaxed if no force is over 0.15 eV/Å. A learned potential proposes how the ions follow a strain or a field, and directions in which it slides are pinned. That can leave one cell's modulus a fifth too high. The moduli are Voigt's averages, an upper bound. Neighbours are counted within 1.32 times the cation's usual distance to its three nearest anions, and their means are over the cations. The mean bond length averages each kind of bond's median. The formation energy is from the elements' crystals and molecules, whose runs had their own cutoff and k-meshes, with no correction. The electrons' responses are plain r²SCAN's. The spectrum is of independent electrons on a finer mesh, with the empty bands raised by HSE06's shift. Tauc's line is fitted where α is 30,000 to 200,000 per cm, and no gap is given where it ends well below the cells' lowest transitions. The index is at 633 nm, from ε∞ in a finite field, with that spectrum's dispersion.", "check_against_measurements": {"summary": "Against measurements on dense films and bulk glasses of oxides and oxynitrides, this method's mean error, and its root-mean-square error in a change, were: density 1% low and 5% (45 cases); Young's modulus 18% low and 21% (29 cases); index 1% high and 3% (34 cases); dielectric constant κ 3% low and 37% (76 cases); Tauc gap 13% low and 23% (31 cases, and 1 with no value). Over amorphous materials of all sorts, they were 1% high and 2% for 50 bond lengths, and 1% high and 13% for 53 coordination numbers. No formation energy or thermal conductivity was compared.", "properties": {"density": {"bar": "met", "least_change_taken_as_resolved": "12%"}, "Young's modulus": {"bar": "missed, with an error in a change of 21% (23% among films), against a bar of 11% and 64% for predicting no change", "least_change_taken_as_resolved": "26%"}, "refractive index": {"bar": "missed, with an error in a change of 4.1% among films, against a bar of 3.5% and 19% for predicting no change", "least_change_taken_as_resolved": "7%"}, "dielectric constant κ": {"bar": "missed, with an error in a change of 37% (45% among films), against a bar of 15% and 90% for predicting no change", "least_change_taken_as_resolved": "57%"}, "Tauc gap": {"bar": "missed, with an error in a change of 23%, against a bar of 9% and 39% for predicting no change", "least_change_taken_as_resolved": "26%"}, "mean bond length": {"bar": "missed, with an error in a change of 2.7% among films, against a bar of 2% and 22% for predicting no change", "least_change_taken_as_resolved": "4%"}, "mean coordination number": {"bar": "missed, with an error in a change of 13% (15% among films), against a bar of 10% and 69% for predicting no change", "least_change_taken_as_resolved": "17%"}}}, "density_g_per_cm3": {"mean": 2.359, "standard_error": 0.058, "cells": 6}, "youngs_modulus_gpa": {"mean": 56.26, "standard_error": 4.545, "cells": 6}, "refractive_index": {"mean": 1.49, "standard_error": 0.016, "cells": 4}, "static_dielectric_constant": {"mean": 4.774, "standard_error": 0.221, "cells": 4}, "tauc_gap_ev": {"mean": 7.141, "standard_error": 0.068, "cells": 4}, "mean_coordination": {"mean": 4.296, "standard_error": 0.035, "cells": 6}, "mean_bond_length_angstrom": {"mean": 1.766, "standard_error": 0.011, "cells": 6}, "formation_energy_ev_per_atom": {"mean": -2.917, "standard_error": 0.008, "cells": 6}, "reuss_lower_bound_on_youngs_modulus_gpa": 49.571, "neighbours": {"Ca": {"O": {"number": 5.727, "median_distance_angstrom": 2.346}}, "O": {"Ca": {"number": 0.477, "median_distance_angstrom": 2.346}, "P": {"number": 0.343, "median_distance_angstrom": 1.546}, "Si": {"number": 1.414, "median_distance_angstrom": 1.624}}, "P": {"O": {"number": 4.0, "median_distance_angstrom": 1.546}}, "Si": {"O": {"number": 4.029, "median_distance_angstrom": 1.624}}}, "spectrum": {"note": "Near and below the gap it includes the defect states that so fast a quench leaves.", "photon_energy_ev": [6.1, 6.6, 7.1, 7.6, 8.1, 8.6, 9.1, 9.6, 10.1], "epsilon_2": [0.007, 0.022, 0.041, 0.084, 0.176, 0.338, 0.586, 0.991, 1.293]}, "notes_on_the_results": {"remarks": ["HSE06's highest filled and lowest empty levels at Γ, which may be a defect's, lie 5.80, 5.60, 6.04, 5.92 eV apart in the cells. It puts the six levels on each side of the gap 1.11 eV further apart, on average, than r²SCAN does.", "Tauc's line is fitted to the cells' mean r²SCAN spectrum of independent electrons, raised by that much, where α is 30,000 to 200,000 cm⁻¹. α first reaches 10,000 cm⁻¹ at 7.20 eV and 100,000 cm⁻¹ at 8.75 eV.", "The cells' own indices are 1.499, 1.481, 1.528, 1.453, and those cells' mean density is 2.304 g/cm³."]}, "run_times": ["melt and quench on the learned potential PET-MAD-S 1.6 (with VASP's single points, to correct its pressure), 5 runs (98 to 102 atoms): 5,113 to 14,412 s each on 4 vCPUs (AMD EPYC).", "r²SCAN+rVV10 relaxation in VASP, 6 runs (98 to 102 atoms): 267 to 1,969 s each on 16 vCPUs (AMD EPYC, Intel Xeon).", "r²SCAN response to a field in VASP, 4 runs (98 to 102 atoms): 835 to 1,797 s each on 16 vCPUs (AMD EPYC, Intel Xeon).", "r²SCAN response to a field in VASP (again, by damped steps, as the Born charges had missed their sum rule), 3 runs (98 to 100 atoms): 1,190 to 2,607 s each on 16 vCPUs (AMD EPYC, Intel Xeon).", "r²SCAN+rVV10 force constants in VASP, 4 runs (98 to 102 atoms): 696 to 1,358 s each on 16 vCPUs (AMD EPYC, Intel Xeon).", "r²SCAN+rVV10 elastic constants in VASP, 6 runs (98 to 102 atoms): 919 to 2,211 s each on 16 vCPUs (AMD EPYC, Intel Xeon).", "HSE06 levels in VASP, 4 runs (98 to 102 atoms): 136 to 267 s each on 16 vCPUs (AMD EPYC, Intel Xeon).", "r²SCAN optical spectrum in VASP, 4 runs (98 to 102 atoms): 435 to 802 s each on 16 vCPUs (AMD EPYC, Intel Xeon).", "melt and quench on the learned potential PET-MAD-S 1.6 (100 atoms): 5,937 s on 4 vCPUs (AMD EPYC)."]}